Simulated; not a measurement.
{"material": "Fm-3m Au(100) on Immm Nb₃B₄(001)", "family": "joints between two conductors", "design": {"substrate": "Nb3B4", "film": "Au", "fit": 1}, "method": "One abrupt interface between two stoichiometric slabs in vacuum, at 0 K, with the film strained to the substrate. Indices are on the axes of each space group's standard setting. Each crystal was relaxed beforehand in r²SCAN+rVV10 in VASP. The learned potential PET-MAD ranked its faces and endings, and with D3 chose the arrangement, and but for magnetic metals and some other magnets set the film's thinning and inner displacements and each slab's far face, which DFT holds as they are. r²SCAN+rVV10 in our DFT code (PAW, 480 eV, dipole correction) relaxed up to 6 Å on each side of the interface, and the same atoms of each slab alone, for up to three pairs of endings. The values are those of the pair with the highest work of separation less the cost of its two cuts, which is the potential's less what the bare slabs gain in DFT.", "check_against_measurements": {"summary": "The works were compared with published values for 30 pairs. The 6 pairs of solid elements, whose values rest on estimated surface energies, were 0.27 J/m² off (root mean square), but the 24 of a metal on a carbide, nitride or boride, mostly measured as liquid drops and then raised by 28% (the median by which the solid metals' calculated surface energies exceed their liquids' measured surface tensions), were 1.3 J/m² too high on average, and their differences hardly beat predicting none (1.15 against 1.26 J/m²). The work functions of 41 faces, nearly all of elements, were 0.31 eV off, and 0.11 eV too low on average. Works between other compounds, and the distance, are unchecked. About a fifth of the library was added after this comparison: most of its magnets, ordered alloys and semimetals, every crystal of over 24 atoms, and those with Pr, Nd or a noble gas.", "properties": {"work of separation": {"bar": "missed, with an error in a change of 1.18 J/m², against a bar of 0.45 and 1.44 for predicting no change", "least_change_taken_as_resolved": "1.45 J/m²"}, "contact potential": {"bar": "missed, with an error in a change of 0.41 eV, against a bar of 0.30 and 0.82 for predicting no change", "least_change_taken_as_resolved": "0.45 eV"}}}, "warnings": ["Nothing tests how far the two crystals would react in time, or whether this interface could be grown. Other faces, endings or oxygen contents can give very different values."], "substrate": {"formula": "Nb3B4", "space_group": "Immm", "lattice_lengths_A": [3.141, 3.298, 14.069], "face": "(001)", "cells_in_the_ending": 1, "outer_planes_before_relaxing": "Nb, B at 0.7 Å, B at 1.7 Å, Nb at 2.6 Å", "on_the_relaxed_bare_face": "each element's outermost atom lies at a depth of 0.0 Å for Nb and 0.7 Å for B", "bare_work_function_eV": 4.05}, "film": {"formula": "Au", "space_group": "Fm-3m", "lattice_lengths_A": [4.112, 4.112, 4.112], "face": "(100)", "cells_in_the_ending": 1, "outer_planes_before_relaxing": "Au, Au at 2.1 Å", "note": "The lattice lengths are the unstrained crystal's, and the bare levels the strained film's.", "bare_work_function_eV": 5.19}, "fit": "5 cells of Au(100) on 4 of Nb₃B₄(001), with [031] along [100], in 41.4 Å² and 86 atoms; the film is strained by +1.5% and −3.4% in the plane and +1.5% along its normal", "values": {"work_of_separation_J_per_m2": 3.48, "shortest_distance_across_A": 2.68, "contact_potential_eV": 1.15}, "standard_errors": {}, "definitions": {"work_of_separation_J_per_m2": "The energy to part the interface into two relaxed slabs, with the film still strained.", "shortest_distance_across_A": "The shortest distance between an atom of the substrate and one of the film.", "contact_potential_eV": "The film's work function less the substrate's, on the bare faces that join."}, "search": ["the learned potential PET-MAD, with D3's dispersion, relaxed 32 placings, and has a work of separation of 3.56 J/m² for this one", "Nb₃B₄ ends, before relaxing and in one cell of its face, in Nb, B at 0.7 Å, B at 1.7 Å, Nb at 2.6 Å"], "other_endings": [], "bonding": "shortest distance across 2.68 Å (Au–Nb, the film's atom first); contacts within 1.17 times their covalent radii and 0.7 Å of both atoms' shortest: Au–Nb 29.0 per nm² at 2.68–3.24 Å", "structure": {"cell_A": [[6.282, 0.0, 0.0], [0.0, 6.596, 0.0], [0.0, 0.0, 38.4]], "symbols": "Nb B B Nb B B Nb Nb B B Nb B B Nb Nb B B Nb B B Nb Nb B B Nb B B Nb Nb B B Nb B B Nb Nb B B Nb B B Nb Nb B B Nb B B Nb Nb B B Nb B B Nb Au Au Au Au Au Au Au Au Au Au Au Au Au Au Au Au Au Au Au Au Au Au Au Au Au Au Au Au Au Au", "substrate_atoms": 56, "positions_from_the_learned_potential_A": [[6.28, 1.65, 6.72], [1.57, 3.29, 7.42], [6.28, 3.3, 8.36], [1.57, 1.65, 9.26], [3.14, 3.3, 10.16], [1.57, 0.0, 11.12], [3.14, 1.65, 11.85], [1.57, 3.3, 13.68], [0.0, 1.65, 14.41], [1.57, 1.65, 15.36], [6.28, 6.59, 16.28], [1.57, 1.66, 17.17], [3.14, 1.65, 18.08], [1.54, 0.03, 18.87], [6.28, 4.95, 6.72], [1.57, 6.59, 7.42], [6.28, 6.59, 8.36], [1.57, 4.95, 9.26], [3.14, 6.6, 10.16], [1.57, 3.3, 11.12], [3.14, 4.95, 11.85], [1.57, 6.6, 13.68], [0.0, 4.95, 14.41], [1.57, 4.95, 15.36], [0.0, 3.31, 16.28], [1.57, 4.96, 17.18], [3.14, 4.95, 18.07], [1.61, 3.32, 18.88], [3.14, 1.65, 6.72], [4.71, 3.29, 7.42], [3.14, 3.3, 8.36], [4.71, 1.65, 9.26], [6.28, 3.3, 10.16], [4.71, 0.0, 11.12], [0.0, 1.65, 11.85], [4.71, 3.3, 13.68], [3.14, 1.65, 14.41], [4.71, 1.65, 15.36], [3.14, 6.59, 16.28], [4.71, 1.63, 17.17], [0.0, 1.65, 18.07], [4.68, 6.58, 18.87], [3.14, 4.95, 6.72], [4.71, 6.59, 7.42], [3.14, 6.59, 8.36], [4.71, 4.95, 9.26], [6.28, 6.6, 10.16], [4.71, 3.3, 11.12], [0.0, 4.95, 11.85], [4.71, 6.6, 13.68], [3.14, 4.95, 14.41], [4.71, 4.95, 15.36], [3.15, 3.3, 16.28], [4.72, 4.94, 17.18], [0.0, 4.95, 18.08], [4.75, 3.27, 18.87], [1.89, 4.27, 31.68], [2.51, 6.24, 29.6], [1.89, 4.27, 27.5], [2.52, 6.25, 25.41], [1.84, 4.29, 23.3], [2.68, 6.22, 21.23], [3.14, 1.63, 31.68], [3.77, 3.6, 29.6], [3.15, 1.64, 27.5], [3.77, 3.62, 25.41], [3.14, 1.63, 23.36], [3.61, 3.63, 21.23], [5.65, 2.95, 31.68], [6.28, 4.92, 29.6], [5.66, 2.95, 27.5], [0.0, 4.93, 25.43], [5.66, 3.0, 23.29], [0.0, 4.94, 20.74], [0.63, 0.31, 31.68], [1.26, 2.29, 29.6], [0.63, 0.32, 27.5], [1.25, 2.3, 25.4], [0.64, 0.27, 23.3], [1.24, 2.13, 21.22], [4.4, 5.59, 31.68], [5.03, 0.97, 29.6], [4.4, 5.59, 27.5], [5.04, 0.97, 25.4], [4.46, 5.57, 23.3], [5.04, 1.12, 21.24]], "relaxed_positions_A": [[6.28, 1.65, 6.72], [1.57, 3.29, 7.42], [6.28, 3.3, 8.36], [1.57, 1.65, 9.26], [3.14, 3.3, 10.16], [1.57, 0.0, 11.12], [3.14, 1.65, 11.85], [1.57, 3.3, 13.68], [0.0, 1.65, 14.42], [1.57, 1.65, 15.38], [6.28, 6.59, 16.28], [1.57, 1.67, 17.21], [3.14, 1.65, 18.1], [1.55, 0.04, 18.91], [6.28, 4.95, 6.72], [1.57, 6.59, 7.42], [6.28, 6.59, 8.36], [1.57, 4.95, 9.26], [3.14, 6.6, 10.16], [1.57, 3.3, 11.12], [3.14, 4.95, 11.85], [1.57, 6.6, 13.68], [0.0, 4.95, 14.42], [1.57, 4.95, 15.38], [0.0, 3.3, 16.28], [1.57, 4.96, 17.22], [3.14, 4.95, 18.09], [1.61, 3.31, 18.92], [3.14, 1.65, 6.72], [4.71, 3.29, 7.42], [3.14, 3.3, 8.36], [4.71, 1.65, 9.26], [6.28, 3.3, 10.16], [4.71, 0.0, 11.12], [0.0, 1.65, 11.85], [4.71, 3.3, 13.68], [3.14, 1.65, 14.42], [4.71, 1.65, 15.38], [3.14, 6.59, 16.29], [4.71, 1.63, 17.21], [-0.0, 1.65, 18.08], [4.67, 6.58, 18.91], [3.14, 4.95, 6.72], [4.71, 6.59, 7.42], [3.14, 6.59, 8.36], [4.71, 4.95, 9.26], [6.28, 6.6, 10.16], [4.71, 3.3, 11.12], [0.0, 4.95, 11.85], [4.71, 6.6, 13.68], [3.14, 4.95, 14.42], [4.71, 4.95, 15.38], [3.15, 3.3, 16.29], [4.71, 4.93, 17.22], [0.0, 4.95, 18.08], [4.73, 3.25, 18.91], [1.88, 4.26, 31.73], [2.51, 6.24, 29.65], [1.89, 4.27, 27.54], [2.53, 6.24, 25.46], [1.83, 4.29, 23.37], [2.65, 6.22, 21.32], [3.14, 1.62, 31.73], [3.77, 3.6, 29.65], [3.14, 1.63, 27.54], [3.76, 3.62, 25.46], [3.14, 1.63, 23.45], [3.64, 3.64, 21.33], [5.65, 2.94, 31.73], [6.28, 4.92, 29.65], [5.66, 2.95, 27.54], [0.0, 4.93, 25.5], [5.65, 3.01, 23.38], [-0.0, 4.94, 20.84], [0.63, 0.3, 31.73], [1.25, 2.28, 29.65], [0.63, 0.31, 27.54], [1.25, 2.28, 25.46], [0.64, 0.26, 23.38], [1.25, 2.15, 21.32], [4.4, 5.58, 31.73], [5.02, 0.96, 29.65], [4.4, 5.59, 27.54], [5.04, 0.98, 25.46], [4.46, 5.57, 23.37], [5.03, 1.11, 21.33]], "largest_force_eV_per_A": 0.017}, "run_times": ["structure search with the learned potential PET-MAD and D3 (86 atoms): 102 s on 16 vCPUs (AMD EPYC).", "r²SCAN+rVV10 relaxation of a slab in our DFT code, 3 runs (30 to 86 atoms): 88 to 348 s each on 16 vCPUs (AMD EPYC).", "r²SCAN+rVV10 single point of a slab in our DFT code, 3 runs (30 to 86 atoms): 39 to 246 s each on 16 vCPUs (AMD EPYC)."]}